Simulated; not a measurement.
{"material": "amorphous Si₂N₂O", "defect": "Co in place of Si", "method": "These results are calculated by density functional theory, in the hybrid HSE06 unless a key names another functional. The film is modelled by 6 periodic cells, with no surface, which were chosen from 32 for a low energy, a wide gap and few dangling bonds. First the learned potential PET-MAD-S 1.6 quenched 1 from the melt at about 60 K/ps, with springs to keep hot anions from pairing; learned NEP potentials quenched 5 from the melt at about 4 K/ps and a chosen density, with springs against gas molecules, and the learned PET-MAD-S 1.6 annealed those. r²SCAN then aged each by keeping whichever of over 100 local disturbances lowered it, and r²SCAN+rVV10 relaxed it to zero stress. Plain r²SCAN then relaxed its atoms once more. Each site is a random Si atom of a cell. The film only relaxes about the defect, and isn't melted or annealed with it, so an impurity that was there during growth may be bonded otherwise. Our plane-wave PAW DFT code relaxed each charge at fixed volume and spin, first in r²SCAN (500 eV) from distorted starts and from the neighbouring charges' structures, and then in HSE06 (450 eV) from the best of those, at the k-point (¼, ¼, ¼), with Γ too for the band edges. Spin–orbit coupling and zero-point motion are left out. Charged cells have Kumagai and Oba's correction, and vertical levels that of Gake et al., both in our own code, with the film's dielectric constants from perturbation theory in r²SCAN, at Γ in one to three of its cells. A carrier that is trapped away from the defect gets a point charge of its own, even in a neutral cell. Where such a neutral has one pair and no spin, the defect's point charge is shifted by the dipole of the ions' moves. With a distant carrier the correction is rough, and can be off by more than the error stated below.", "known_error": "In our tests, mostly on vacancies, H and main-group guests in oxides and nitrides, a site's thermodynamic level in HSE06 moved by 0.05 eV in VASP at the same structures (root mean square), by 0.2 in a cell four times as large, and by 0.2 with 60% more starts, which moved a mean of six sites by 0.1. Most hardly moved, and a few by 1 eV or more. Those starts moved HSE06's vertical levels by 0.4 eV, and formation energies in both HSE06 and r²SCAN by 0.2, apart from two sites in Si₃N₄. Where we compared them, HSE06's gaps of such cells lay from about 1.5 eV under measured ones (SiO₂ and AlN) to about 1 over (Nb₂O₅), so whether a level near an edge is in a real film's gap isn't settled.", "check_against_measurements": "We found no measured level of an identified defect in an amorphous nitride. In HSE06, eleven vertical levels in amorphous oxides were 0.9 eV from measured absorption, photoemission and detrapping energies (root mean square), which misses our bar of 0.6, though an absorption also has the attraction that these leave out. The error in a change was 1.2 eV, against 2.1 for predicting none. HSE06's thermodynamic levels in two silicate glasses failed against redox potentials in melts: under 80% of pairs were in order, and changes were worse than predicting none. A melt compensates each charge and these cells don't, and the errors follow the defect's charge, by about 1 eV for each unit.", "definitions": "A level is the Fermi level at which two relaxed charges are equal in energy, whatever barrier lies between them. A vertical level keeps the atoms of its first charge, and has no attraction between electron and hole. Each method's edges are its own highest filled and lowest empty levels of the same cell with nothing added. They can be tail states, and they and the film's own traps can lie on the miscoordinated atoms that a fast quench leaves. U is the level at which a charge gains an electron less that at which it loses one. It is given only at sites where every carrier is on or beside the defect, and the spin on the Co changes in both steps with no bond between anions made or broken, so its mean needn't be the difference of the mean levels. A carrier counts as spread if under about half of it lies in a sphere of 15 atoms' volume. So small a cell can't hold a shallow, hydrogen-like state. A state with no unpaired electron is spin-restricted. Some vertical levels' final states were also tried with two unpaired electrons, of parallel or opposed spins, and the lowest that is on or beside the defect counts. Each method has its own state of each charge, which is the lowest that it found before any correction, except that one with a spread carrier has to be 0.7 eV lower to count, and one with a carrier trapped elsewhere 0.5 eV. Charges that weren't tried can be lower, as the film itself can trap further carriers. A bond is any contact within 0.45 Å of the covalent radii's sum that no third atom bridges at over 80°. But two cations, or two anions, that have two N or O neighbours in common count as bonded only if they share a filled orbital near the gap. Formation energies have the Fermi level at the method's own valence edge, and exchange atoms with fcc Co and Si. They leave out what the glass itself gained, where undoing the defect shows a gain. If the Co held all the change, its formal valence would be the charge plus 4. An atom's spin or share is that in its Voronoi cell. Where a state lists contacts between the film's cations, two that have an N or O neighbour in common appear only if they share a filled orbital near the gap. A real bond can be missing from that list.", "charges_tried": ["+1", "0", "−1", "−2"], "charges_left_out_as_too_large_for_the_cell": ["−3"], "site": "6 of 6", "place_angstrom": [5.09, 8.48, 2.91], "bonds_of_the_Si_that_was_there_in_r2scan": "N at 1.68, N at 1.71, N at 1.71, O at 1.75 Å", "the_host_cells_atoms_by_number_of_bonds_in_r2scan": {"N": {"3": 44}, "O": {"2": 20, "3": 2}, "Si": {"4": 42, "5": 2}}, "structure_before_relaxing_made_from_the_r2scan_host": {"lattice_angstrom": [[10.602, 0.083, -0.054], [0.084, 11.062, -0.032], [-0.054, -0.032, 10.816]], "positions_angstrom": {"N1": [1.18, 4.73, 6.43], "N2": [1.58, 5.72, 3.87], "N3": [7.95, 3.45, 2.6], "N4": [6.39, 2.63, 0.89], "N5": [0.71, 10.54, 4.69], "N6": [7.68, 6.04, 6.36], "N7": [5.09, 1.87, 3.32], "N8": [0.5, 0.35, 10.41], "N9": [1.75, 10.67, 7.6], "N10": [3.73, 3.99, 5.15], "N11": [10.57, 3.55, 3.62], "N12": [10.17, 7.51, 6.52], "N13": [0.47, 1.92, 6.33], "N14": [1.13, 6.64, 10.46], "N15": [5.77, 1.3, 9.47], "N16": [9.42, 2.08, 1.14], "N17": [5.32, 9.5, 9.59], "N18": [10.58, 5.58, 1.64], "N19": [3.13, 9.51, 5.32], "N20": [6.38, 7.42, 2.72], "N21": [7.07, 0.59, 7.64], "N22": [2.62, 10.17, 10.61], "N23": [6.09, 7.38, 8.45], "N24": [8.04, 8.15, 4.47], "N25": [5.72, 9.97, 3.44], "N26": [0.22, 8.9, 9.09], "N27": [7.38, 8.5, 0.16], "N28": [8.34, 10.9, 10.56], "N29": [8.08, 9.09, 7.98], "N30": [3.73, 8.57, 7.42], "N31": [8.54, 4.3, 10.58], "N32": [3.04, 10.73, 2.77], "N33": [9.77, 10.49, 6.89], "N34": [2.86, 6.34, 1.61], "N35": [1.71, 4.02, 0.22], "N36": [4.87, 0.29, 1.04], "N37": [4.46, 8.61, 1.33], "N38": [9.27, 6.07, 4.09], "N39": [8.59, 10.11, 2.65], "N40": [3.58, 7.42, 9.87], "N41": [3.68, 2.65, 10.72], "N42": [8.71, 1.93, 9.42], "N43": [9.44, 1.37, 3.97], "N44": [8.12, 6.32, 1.61], "O45": [0.46, 10.69, 2.09], "O46": [4.87, 2.58, 7.28], "O47": [5.35, 7.4, 5.78], "O48": [2.03, 2.79, 8.4], "O49": [5.41, 4.29, 3.02], "O50": [7.57, 10.56, 5.29], "O51": [3.0, 5.02, 9.05], "O52": [4.33, 0.14, 7.2], "O53": [5.16, 5.25, 7.16], "O54": [7.67, 3.92, 7.96], "O55": [6.46, 3.69, 5.6], "O56": [5.51, 6.3, 0.45], "O57": [1.63, 7.01, 8.02], "O58": [2.65, 6.65, 5.86], "O59": [9.03, 3.58, 5.77], "O60": [1.61, 8.43, 3.27], "O61": [1.81, 1.58, 1.53], "O62": [2.93, 3.52, 2.62], "O63": [3.9, 7.56, 3.81], "O64": [10.26, 3.92, 8.35], "O65": [10.0, 8.79, 0.72], "O66": [9.3, 6.73, 10.06], "Si67": [0.99, 6.46, 6.71], "Si68": [0.83, 3.27, 7.41], "Si69": [1.46, 5.56, 0.87], "Si70": [4.6, 0.22, 2.77], "Si71": [0.49, 0.11, 6.39], "Si72": [4.19, 3.35, 3.59], "Si73": [10.58, 5.25, 3.33], "Si74": [7.97, 6.9, 3.22], "Si75": [5.02, 3.87, 6.34], "Si76": [1.33, 10.3, 9.33], "Si77": [4.08, 7.1, 0.64], "Si78": [2.56, 2.9, 1.18], "Si79": [10.09, 2.6, 5.0], "Si80": [8.82, 3.58, 9.04], "Si81": [7.42, 0.81, 9.34], "Si82": [8.55, 9.61, 0.88], "Si83": [2.66, 3.58, 9.68], "Si84": [7.76, 4.31, 6.38], "Si85": [2.15, 9.88, 3.95], "Si86": [10.47, 7.86, 10.28], "Si87": [4.6, 8.18, 8.77], "Si88": [8.03, 3.11, 0.84], "Si89": [3.24, 10.12, 6.94], "Si90": [9.8, 8.94, 7.67], "Si91": [5.43, 1.14, 7.81], "Si92": [4.38, 9.95, 0.17], "Si93": [2.38, 5.04, 5.22], "Si94": [8.05, 10.49, 6.83], "Si95": [1.72, 11.09, 1.07], "Si96": [9.41, 2.57, 2.75], "Si97": [3.81, 7.97, 5.78], "Si98": [6.9, 8.67, 9.28], "Si99": [6.31, 2.99, 2.57], "Si100": [2.34, 6.48, 9.31], "Si101": [8.84, 7.02, 5.48], "Si102": [10.1, 10.91, 3.35], "Si103": [6.14, 6.57, 6.96], "Si104": [2.43, 7.05, 3.11], "Si105": [5.16, 1.74, 0.12], "Si106": [7.42, 9.69, 3.92], "Si107": [9.22, 5.72, 0.52], "Si108": [6.75, 7.16, 1.07], "Si109": [9.57, 1.02, 10.62], "Co110": [5.09, 8.48, 2.91]}}, "gap_in_hse06_ev": 4.62, "gap_in_r2scan_ev": 3.67, "levels": [{"charges": "+1/0", "above_valence_edge_in_hse06_ev": 0.59, "below_conduction_edge_in_hse06_ev": 4.03, "above_valence_edge_in_r2scan_ev": 0.11}, {"charges": "0/−1", "above_valence_edge_in_hse06_ev": 1.53, "below_conduction_edge_in_hse06_ev": 3.09, "above_valence_edge_in_r2scan_ev": 1.39, "notes_on_hse06": ["Here the spin changes on the atoms beside the Co, and hardly on the Co itself."]}, {"charges": "−1/−2", "above_valence_edge_in_hse06_ev": 2.5, "below_conduction_edge_in_hse06_ev": 2.12, "above_valence_edge_in_r2scan_ev": 2.26}], "vertical_levels": [{"from_charge": "+1", "to_charge": "0", "above_valence_edge_in_hse06_ev": 1.3, "below_conduction_edge_in_hse06_ev": 3.32}, {"from_charge": "0", "to_charge": "+1", "above_valence_edge_in_hse06_ev": -0.22, "below_conduction_edge_in_hse06_ev": 4.84, "notes_on_hse06": ["Here it lies within the valence band."]}, {"from_charge": "0", "to_charge": "−1", "above_valence_edge_in_hse06_ev": 2.26, "below_conduction_edge_in_hse06_ev": 2.36}, {"from_charge": "−1", "to_charge": "0", "above_valence_edge_in_hse06_ev": 0.86, "below_conduction_edge_in_hse06_ev": 3.76}, {"from_charge": "−1", "to_charge": "−2", "above_valence_edge_in_hse06_ev": 4.26, "below_conduction_edge_in_hse06_ev": 0.36}, {"from_charge": "−2", "to_charge": "−1", "above_valence_edge_in_hse06_ev": 1.57, "below_conduction_edge_in_hse06_ev": 3.05}], "states_in_hse06": [{"charge": "+1", "unpaired_electrons": 4, "carriers": "on or beside the defect", "lowest_of_the_charges_tried_at_fermi_levels": "below 0.59 eV", "formation_energy_in_r2scan_ev": 4.12, "correction_included_in_hse06_ev": 0.26, "bonds_of_the_added_Co": "N at 1.81, N at 1.83, N at 1.83, N at 2.09, O at 2.11 Å", "atoms_with_most_spin": [{"atom": "Co110", "spin": 2.24}, {"atom": "N32", "spin": 0.72, "from_the_added_atom_angstrom": 2.1, "bonds": "Si at 1.77, Si at 1.77, Co at 2.09 Å"}, {"atom": "N37", "spin": 0.47, "from_the_added_atom_angstrom": 1.8, "bonds": "Si at 1.72, Si at 1.75, Co at 1.83 Å"}, {"atom": "N25", "spin": 0.21, "from_the_added_atom_angstrom": 1.8, "bonds": "Si at 1.73, Si at 1.73, Co at 1.81 Å"}], "other_minima": [{"uncorrected_energy_over_this_in_hse06_ev": 0.05, "unpaired_electrons": 2}, {"uncorrected_energy_over_this_in_hse06_ev": 0.92, "unpaired_electrons": 0}], "unpaired_electrons_tried_in_either_method": [0, 2, 4], "starts": {"HSE06": 9, "r²SCAN": 23}, "largest_force_ev_per_angstrom": 0.014, "relaxed_positions_of_atoms_that_moved_over_0.15_angstrom": {"N8": [0.42, 0.44, 10.21], "N20": [6.38, 7.67, 2.76], "N25": [6.07, 10.2, 3.33], "N32": [3.6, 10.39, 3.18], "N37": [4.33, 8.71, 1.28], "N39": [8.77, 10.11, 2.61], "N42": [8.54, 2.05, 9.53], "O45": [0.66, 10.7, 2.03], "O56": [5.5, 6.43, 0.55], "O58": [2.6, 6.54, 5.97], "O61": [2.08, 1.42, 1.52], "O63": [3.81, 7.35, 4.01], "Si70": [4.9, 0.34, 2.76], "Si85": [2.19, 9.75, 4.03], "Si95": [1.54, 11.21, 0.74], "Si97": [3.82, 7.82, 5.75], "Si102": [10.23, 10.95, 3.26], "Si106": [7.63, 9.74, 3.92], "Si108": [6.72, 7.33, 1.12], "Co110": [4.96, 8.81, 3.0]}}, {"charge": "0", "unpaired_electrons": 1, "carriers": "on or beside the defect", "lowest_of_the_charges_tried_at_fermi_levels": "above 0.59 eV and below 1.53 eV", "formation_energy_in_r2scan_ev": 4.23, "bonds_of_the_added_Co": "N at 1.79, N at 1.85, N at 2.02, N at 2.07, O at 2.17 Å", "atoms_with_most_spin": [{"atom": "Co110", "spin": 1.73}, {"atom": "N25", "spin": -0.62, "from_the_added_atom_angstrom": 1.8, "bonds": "Si at 1.76, Co at 1.79, Si at 1.81 Å"}, {"atom": "N32", "spin": -0.13, "from_the_added_atom_angstrom": 2.1, "bonds": "Si at 1.69, Si at 1.70, Co at 2.07 Å"}], "other_minima": [{"uncorrected_energy_over_this_in_hse06_ev": 0.07, "unpaired_electrons": 3}, {"uncorrected_energy_over_this_in_hse06_ev": 0.19, "unpaired_electrons": 1}, {"uncorrected_energy_over_this_in_hse06_ev": 0.22, "unpaired_electrons": 3}, {"uncorrected_energy_over_this_in_hse06_ev": 0.23, "unpaired_electrons": 5}], "unpaired_electrons_tried_in_either_method": [1, 3, 5], "starts": {"HSE06": 6, "r²SCAN": 25}, "largest_force_ev_per_angstrom": 0.025, "relaxed_positions_of_atoms_that_moved_over_0.15_angstrom": {"N7": [5.11, 2.03, 3.26], "N8": [0.44, 0.45, 10.23], "N19": [3.12, 9.35, 5.4], "N20": [6.62, 8.05, 2.9], "N24": [8.36, 8.17, 4.56], "N25": [5.99, 10.37, 3.31], "N32": [3.46, 10.54, 3.08], "N39": [8.74, 10.07, 2.61], "N42": [8.59, 2.03, 9.48], "N44": [8.06, 6.47, 1.71], "O45": [0.58, 10.76, 2.02], "O50": [7.46, 10.39, 5.25], "O56": [5.54, 6.45, 0.82], "O58": [2.61, 6.53, 6.0], "O61": [2.07, 1.46, 1.51], "O63": [3.83, 7.34, 4.02], "Si70": [4.71, 0.43, 2.71], "Si74": [8.09, 7.0, 3.31], "Si77": [4.08, 7.17, 0.79], "Si95": [1.56, 11.2, 0.77], "Si97": [3.82, 7.82, 5.77], "Si99": [6.31, 3.12, 2.5], "Si106": [7.51, 9.52, 3.8], "Si108": [6.73, 7.47, 1.26], "Co110": [4.85, 9.01, 3.09]}}, {"charge": "−1", "unpaired_electrons": 2, "carriers": "on or beside the defect", "lowest_of_the_charges_tried_at_fermi_levels": "above 1.53 eV and below 2.50 eV", "formation_energy_in_r2scan_ev": 5.62, "correction_included_in_hse06_ev": 0.27, "bonds_of_the_added_Co": "N at 1.80, N at 1.92, N at 1.99, N at 2.11, O at 2.19 Å", "atoms_with_most_spin": [{"atom": "Co110", "spin": 1.86}, {"atom": "N37", "spin": 0.1, "from_the_added_atom_angstrom": 1.9, "bonds": "Si at 1.67, Si at 1.71, Co at 1.92 Å"}], "other_minima": [{"uncorrected_energy_over_this_in_hse06_ev": 0.2, "unpaired_electrons": 0}, {"uncorrected_energy_over_this_in_hse06_ev": 0.28, "unpaired_electrons": 2}, {"uncorrected_energy_over_this_in_hse06_ev": 0.32, "unpaired_electrons": 4}], "unpaired_electrons_tried_in_either_method": [0, 2, 4], "starts": {"HSE06": 4, "r²SCAN": 19}, "largest_force_ev_per_angstrom": 0.027, "relaxed_positions_of_atoms_that_moved_over_0.15_angstrom": {"N7": [5.1, 2.03, 3.24], "N8": [0.44, 0.44, 10.26], "N19": [3.11, 9.35, 5.4], "N20": [6.58, 8.02, 2.89], "N24": [8.26, 8.19, 4.59], "N25": [5.97, 10.38, 3.39], "N32": [3.43, 10.53, 3.03], "N42": [8.59, 2.03, 9.49], "N44": [8.03, 6.49, 1.69], "O56": [5.53, 6.39, 0.79], "O58": [2.59, 6.52, 6.01], "O61": [2.04, 1.47, 1.52], "O63": [3.81, 7.31, 4.04], "Si70": [4.75, 0.37, 2.75], "Si74": [8.03, 7.04, 3.3], "Si95": [1.58, 11.18, 0.8], "Si97": [3.81, 7.81, 5.77], "Si106": [7.45, 9.58, 3.82], "Si107": [9.12, 5.82, 0.61], "Si108": [6.66, 7.48, 1.25], "Co110": [4.86, 8.99, 3.12]}}, {"charge": "−2", "unpaired_electrons": 3, "carriers": "on or beside the defect", "lowest_of_the_charges_tried_at_fermi_levels": "above 2.50 eV", "formation_energy_in_r2scan_ev": 7.88, "correction_included_in_hse06_ev": 0.79, "bonds_of_the_added_Co": "N at 1.92, N at 1.95, N at 1.95, O at 2.06 Å", "atoms_with_most_spin": [{"atom": "Co110", "spin": 2.6}, {"atom": "N25", "spin": 0.12, "from_the_added_atom_angstrom": 1.9, "bonds": "Si at 1.65, Si at 1.74, Co at 1.92 Å"}], "unpaired_electrons_tried_in_either_method": [1, 3], "starts": {"HSE06": 1, "r²SCAN": 19}, "largest_force_ev_per_angstrom": 0.02, "relaxed_positions_of_atoms_that_moved_over_0.15_angstrom": {"N7": [5.06, 2.01, 3.23], "N8": [0.31, 0.7, 9.76], "N20": [6.73, 7.98, 2.85], "N22": [2.49, 10.29, 10.66], "N24": [8.31, 8.24, 4.58], "N25": [5.83, 10.33, 3.48], "N37": [4.36, 8.74, 1.29], "N42": [8.38, 2.13, 9.67], "O56": [5.55, 6.45, 0.77], "O58": [2.57, 6.55, 6.02], "O61": [1.75, 1.57, 1.36], "O63": [3.8, 7.23, 4.08], "Si74": [8.15, 7.08, 3.28], "Si76": [1.26, 10.45, 9.31], "Si77": [4.09, 7.2, 0.75], "Si88": [8.04, 3.03, 0.68], "Si95": [2.02, 11.04, 1.42], "Si108": [6.78, 7.42, 1.23], "Co110": [4.93, 8.67, 3.15]}}]}